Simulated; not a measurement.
{"formula": "Sm4O4Se3", "space_group": "Amm2", "property": "Seebeck coefficient against doping and temperature", "of": {"carriers": "holes"}, "method": {"name": "Boltzmann equation at a constant relaxation time, on r²SCAN's bands with spin–orbit coupling", "program": "VASP 6.6.1 and BoltzTraP2 26.3.1", "known_error": "In our only tests with gaps over 1 eV in r²SCAN, on three oxides and TiCoSb, whose gaps reach 2.2 eV, it fell short of all 14 measured coefficients, typically by a third."}, "notes": ["The bands are VASP's, with its own PAW files, since our DFT code can't give spin–orbit coupling with the PAW files that we made to hold 4f in the core. So their gap without the coupling can differ from the ground state's.", "BoltzTraP2 interpolated the bands from 657 k-points that symmetry leaves distinct, and misses further points near the edges by about 1 meV.", "Each mass is that of one parabolic band with as many holes and the same conductivity or Seebeck coefficient.", "While one sign of carrier conducts, the coefficient depends on how the relaxation time changes with energy, and not on its length. The second set of values has scattering in proportion to the density of states, which in doped crystals missed measurements by more, nearly always falling short, and sometimes had the wrong sign.", "The highest power factor is sought among the dopings of 10¹⁷ to 10²¹ per cm³ that give the coefficient the carriers' own sign, and leave the Fermi level within 0.5 eV of the gap.", "Doping only moves the Fermi level in the static crystal's bands, which is crude at 10²¹ per cm³. Phonon drag and polarons are left out, and whether the crystal can be so doped or so heated isn't calculated.", "The remaining notes are on the crystal's structure and ground state.", "Sm is calculated as trivalent, with its 4f electrons held in the core, so their moment and levels are left out. Its PAW file is pslibrary's, regenerated with an added f projector that was set by agreement with VASP.", "Sm's empty 4f level may really lie below the conduction band, and narrow the gap.", "The gap in r²SCAN is typically 20 to 30% too narrow, by our tests."], "caution": "Some of these results are doubtful; see the notes after them.", "structure": {"cell": {"a": 8.408, "b": 3.945, "c": 12.737}, "sites": [["Sm", "2a", 0, 0, 0], ["Sm", "2b", 0.5, 0, 0.0168], ["Sm", "4c", 0.2369, 0, 0.6807], ["O", "2a", 0, 0, 0.5871], ["O", "2b", 0.5, 0, 0.6145], ["O", "4c", 0.2442, 0, 0.0854], ["Se", "2a", 0, 0, 0.3108], ["Se", "4c", 0.3531, 0, 0.3539]], "relaxed_in": "r²SCAN", "starting_structure": "a measured one from the Crystallography Open Database"}, "values": {"net_doping_per_cm3": [1e+18, 1e+19, 1e+20, 1e+21], "seebeck_coefficient_microvolt_per_K": {"300 K": [552, 360, 212, 83], "600 K": [702, 504, 312, 127], "900 K": [744, 546, 348, 151]}, "seebeck_coefficient_with_scattering_by_density_of_states_microvolt_per_K": {"300 K": [448, 254, 91, 63], "600 K": [582, 386, 208, 106], "900 K": [670, 473, 284, 135]}, "seebeck_coefficient_by_axis_microvolt_per_K": {"a": {"300 K": [646, 454, 292, 90], "600 K": [746, 547, 346, 134], "900 K": [763, 564, 364, 155]}, "b": {"300 K": [504, 309, 141, 54], "600 K": [627, 430, 244, 102], "900 K": [696, 499, 305, 136]}, "c": {"300 K": [494, 299, 127, 31], "600 K": [600, 403, 214, 65], "900 K": [658, 460, 266, 91]}}, "conductivity_over_relaxation_time_1e18_per_ohm_m_s": {"300 K": [0.039, 0.39, 4.2, 53], "600 K": [0.047, 0.47, 4.8, 50], "900 K": [0.047, 0.47, 4.8, 47]}, "conductivity_over_relaxation_time_by_axis_1e18_per_ohm_m_s": {"a": {"300 K": [0.04, 0.42, 6.0, 130], "600 K": [0.089, 0.9, 9.7, 120], "900 K": [0.1, 1.0, 11, 110]}, "b": {"300 K": [0.067, 0.66, 5.9, 29], "600 K": [0.045, 0.45, 4.1, 28], "900 K": [0.034, 0.34, 3.3, 26]}, "c": {"300 K": [0.0099, 0.097, 0.82, 2.9], "600 K": [0.0058, 0.057, 0.51, 2.6], "900 K": [0.0038, 0.037, 0.35, 2.2]}}, "undoped_seebeck_coefficient_microvolt_per_K": {"900 K": -328}, "undoped_seebeck_coefficient_with_scattering_by_density_of_states_microvolt_per_K": {"900 K": -699}, "undoped_seebeck_coefficient_by_axis_microvolt_per_K": {"a": {"900 K": -457}, "b": {"900 K": 686}, "c": {"900 K": 422}}, "undoped_conductivity_over_relaxation_time_1e18_per_ohm_m_s": {"900 K": 0.00069}, "undoped_conductivity_over_relaxation_time_by_axis_1e18_per_ohm_m_s": {"a": {"900 K": 0.0018}, "b": {"900 K": 0.00021}, "c": {"900 K": 2.8e-05}}, "undoped_carriers_of_each_sign_per_cm3": {"900 K": 4900000000000000.0}, "fermi_level_below_the_valence_band_top_eV": {"300 K": [-0.09, -0.02, 0.06, 0.19], "600 K": [-0.25, -0.13, 0.0, 0.17], "900 K": [-0.44, -0.26, -0.08, 0.15]}, "conductivity_mass_in_electron_masses": {"300 K": [0.72, 0.72, 0.67, 0.53], "600 K": [0.61, 0.6, 0.59, 0.56], "900 K": [0.59, 0.59, 0.59, 0.6]}, "seebeck_mass_in_electron_masses": {"300 K": [1.6, 1.6, 2.3, 2.9], "600 K": [2.5, 2.5, 2.6, 2.4], "900 K": [2.3, 2.3, 2.3, 2.0]}, "highest_power_factor_over_relaxation_time_1e10_W_per_m_K2_s": {"300 K": 43, "600 K": 86, "900 K": 110}, "doping_at_that_power_factor_per_cm3": {"300 K": 5e+20, "600 K": 7e+20, "900 K": 7e+20}, "seebeck_coefficient_at_that_power_factor_microvolt_per_K": {"300 K": 124, "600 K": 161, "900 K": 178}, "gap_of_these_bands_eV": 1.64}, "ground_state": {"method": "r²SCAN", "program": "our DFT code", "energy_above_hull_meV_per_atom": 0, "magnetic_order_without_4f_moments": "none"}, "notes_on_the_results": {"notes": ["The bands have a gap of 1.64 eV, against a gap of 1.65 eV without spin–orbit coupling. The 4f electrons of Sm are held in the core. That leaves out their moments, which would scatter the carriers, and their levels, which may lie in the gap and trap them.", "Within 0.3 eV of their top, the valence bands have maxima at the zone-boundary point k = (0.5, 0, 0) (one valley), at the zone-boundary point k = (0.5, 0.5, 0.5) (one valley, 0.11 eV lower) and at the zone-boundary point k = (0.5, 0, 0) (one valley, 0.20 eV lower). Here k is in the reciprocal axes of the conventional cell. Valleys with a barrier of under 15 meV between them count as one.", "The undoped values hang on the gap, and the coefficient above all on the assumption that electrons and holes have the same relaxation time. At 900 K they hold only for a perfect crystal, since a real one's defects can outnumber so few carriers. At 900 K the coefficient can be tens of μV/K off, since the sums count no state over 18 kT from the Fermi level. At 300 and 600 K the gap is too wide for the sums to give them.", "The values without an axis are for grains of all orientations side by side. It can conduct under 5% as well along c as it does at best, so the coefficient there is of little use."]}, "run_times": {"this_property": ["VASP, r²SCAN single point, 2 runs (11 atoms): 74 s (45 k-points, light settings) and 2.2 min (96 k-points) on 4 vCPUs (AMD EPYC).", "VASP, r²SCAN single point with band energies (11 atoms, 48 k-points, bands at 95 k-points): 5.7 min on 4 vCPUs (AMD EPYC).", "VASP, r²SCAN+SOC single point with band energies, 4 runs (11 atoms, 48 k-points): from 10 min (bands at 52 k-points) to 40 min (bands at 247 k-points) on 16 vCPUs (AMD EPYC), summing to 1.9 h.", "BoltzTraP2, band interpolation and Boltzmann transport (11 atoms, 12 bands, 657 irreducible k-points): 36 s on 4 vCPUs (AMD EPYC).", "BoltzTraP2, band interpolation and search for valleys (11 atoms, 12 bands, 657 irreducible k-points): 26 s on 4 vCPUs (AMD EPYC).", "Together these used 32 vCPU-hours."]}}